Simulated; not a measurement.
{"formula": "Rb2Cd3Br8", "space_group": "C2/m", "property": "electric field gradients and quadrupole couplings", "method": {"name": "r²SCAN+rVV10", "program": "dft", "known_error": "In our tests on 74 crystals, 83 quadrupole couplings of various elements lay typically 10% from the measured ones, and within 25% four times in five, though small ones can be far off."}, "notes": ["The gradients are for atoms at rest. Vzz is the tensor's principal value of largest size. A coupling is the size of eQVzz/h, for the isotope's tabulated quadrupole moment Q (Stone, IAEA, INDC(NDS)-0833, 2021). A site's number counts its element's sites in the structure's order.", "The remaining notes are on the crystal's structure and ground state.", "The gap of a halide in r²SCAN+rVV10 is typically 25 to 35% too narrow, by our tests."], "structure": {"cell": {"a": 16.32, "b": 8.133, "c": 7.115, "beta": 107.29}, "sites": [["Rb", "4i", 0.2604, 0, 0.8304], ["Cd", "2a", 0, 0, 0], ["Cd", "4h", 0, 0.2592, 0.5], ["Br", "4i", 0.0997, 0, 0.4004], ["Br", "4i", 0.3903, 0, 0.5471], ["Br", "8j", 0.0963, 0.2378, 0.8916]], "relaxed_in": "r²SCAN+rVV10", "starting_structure": "a calculated one from the Alexandria database"}, "values": {"sites": {"Rb": {"Vzz_1e21_V_per_m2": -3.93, "asymmetry": 0.24, "isotope": "87Rb", "quadrupole_coupling_size_MHz": 12.7, "highest_NQR_line_MHz": 6.4}, "Cd1": {"Vzz_1e21_V_per_m2": 5.02, "asymmetry": 0.1}, "Cd2": {"Vzz_1e21_V_per_m2": -1.53, "asymmetry": 0.67}, "Br1": {"Vzz_1e21_V_per_m2": -4.01, "asymmetry": 0.15, "Vzz_axis": "at 57° to its shortest bond (to Cd)", "isotope": "79Br", "quadrupole_coupling_size_MHz": 29.9, "highest_NQR_line_MHz": 15.0}, "Br2": {"Vzz_1e21_V_per_m2": -19.3, "asymmetry": 0.26, "Vzz_axis": "at 89° to its shortest bond (to Cd)", "isotope": "79Br", "quadrupole_coupling_size_MHz": 144, "highest_NQR_line_MHz": 72.9}, "Br3": {"Vzz_1e21_V_per_m2": -17.1, "asymmetry": 0.32, "Vzz_axis": "at 87° to its shortest bond (to Cd)", "isotope": "79Br", "quadrupole_coupling_size_MHz": 128, "highest_NQR_line_MHz": 64.9}}}, "ground_state": {"method": "r²SCAN+rVV10", "program": "dft", "energy_above_hull_meV_per_atom": 44, "magnetic_order": "none"}, "notes_on_the_results": {"notes": ["By Löwdin's projections, Br1's p orbital along the axis of Vzz holds 1.90 electrons, and the two across it 1.88 each on average; Br2's p orbital along the axis of Vzz holds 1.97 electrons, and the two across it 1.85 each on average; Br3's p orbital along the axis of Vzz holds 1.96 electrons, and the two across it 1.86 each on average. These counts move charge from anions to cations, so they compare only between sites with like neighbours, and to about 0.03 electron. In our tests an imbalance of under 0.2 electron followed the gradient poorly."]}, "run_times": {"this_property": ["r²SCAN+rVV10 single point with electric field gradients (13 atoms, 84 k-points): 7 s on 16 vCPUs (AMD EPYC).", "r²SCAN+rVV10 single point (13 atoms, 84 k-points): 17 s on 16 vCPUs (AMD EPYC).", "Together these used 6.4 vCPU-minutes."]}}